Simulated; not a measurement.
{"formula": "Ba2Ag3Ga4Sn", "space_group": "P-4m2", "property": "orbital make-up of the electronic states", "method": {"name": "r²SCAN, with Löwdin's projections of the states", "program": "our DFT code", "known_error": "In our tests on 61 crystals, our DFT code and VASP agreed within 0.05 eV on a centre and 1 point on a share nine times in ten, but another choice of orbitals often changes a share by 10 to 60% of itself, and typically moves a centre by 0.1 eV, or by 0.3 for an early metal's d and 0.7 for a metal's p."}, "notes": ["Our DFT code projects the states on free atoms' orbitals, made orthogonal by Löwdin's method, and our own script averages over energy, so counts and shares are approximate.", "A shell's centre is the mean energy of the middle 80% of its filled states, over all its element's atoms, and its marks are the means around their 10% and 90% points. Its count includes its share of the bonds, so a formally empty shell has one too.", "Energies are from the Fermi level, and states are counted down to −12 eV, or −17 for Ba 5p, Ga 4s, Ga 4p, Sn 5s and Sn 5p. A shell may have gaps between its marks, so its centre is a mean and needn't be a level. Weight in a distant band can pull a mark far out, and the centre too.", "Densities of states are of both spins, and are converged to about 5%, except beside narrow peaks and in dips. Those at the Fermi level are averaged over about 0.1 eV, so beside a steep edge they take in its tail.", "The rest of the states lies in shells that aren't named, such as most elements' outer s, or in no orbital, as between the atoms. Most metals' empty p shells aren't projected on, so their neighbours' counts and shares take in part of that weight.", "The empty d shell of Ba is projected on for the shares, and not for the counts.", "The d shell of Ba is wide enough to take in part of the neighbours' states, so its weight at the Fermi level can be too high.", "These states are calculated without spin–orbit coupling, which would split Ba 5p and Sn 5p."], "values": {"filled_shells": {"Ba 5p": {"electrons_per_atom": 6.0, "centre_eV": -13.59, "lower_mark_eV": -13.7, "upper_mark_eV": -12.8}, "Ag 4d": {"electrons_per_atom": 9.8, "centre_eV": -5.08, "lower_mark_eV": -5.8, "upper_mark_eV": -4.2}, "Ga 4s": {"electrons_per_atom": 1.4, "centre_eV": -5.92, "lower_mark_eV": -8.5, "upper_mark_eV": -1.8}, "Ga 4p": {"electrons_per_atom": 2.5, "centre_eV": -2.4, "lower_mark_eV": -7.2, "upper_mark_eV": -0.3}, "Sn 5s": {"electrons_per_atom": 1.3, "centre_eV": -7.54, "lower_mark_eV": -9.5, "upper_mark_eV": -3.1}, "Sn 5p": {"electrons_per_atom": 2.8, "centre_eV": -3.23, "lower_mark_eV": -7.3, "upper_mark_eV": -0.8}}, "states_at_the_fermi_level_per_eV_per_atom": 0.47, "mean_states_per_eV_per_atom_in_ranges_from_the_fermi_level": {"−1.5 to 0 eV": 0.44, "−0.3 to 0 eV": 0.49, "0 to 0.3 eV": 0.44, "0 to 1.5 eV": 0.34}, "shares_at_the_fermi_level_percent": {"Ga 4p": 52, "Ba 5d": 25, "Sn 5p": 5, "Ag 4d": 5, "Ga 4s": 4, "Sn 5s": 1, "the rest": 8}, "states_at_the_fermi_level_per_eV_per_atom_of_its_element": {"Ba 5d": 0.6, "Ag 4d": 0.072, "Ga 4s": 0.049, "Ga 4p": 0.61, "Sn 5s": 0.043, "Sn 5p": 0.25}}, "structure": {"cell": {"a": 4.581, "c": 11.429}, "sites": [["Ba", "2g", 0, 0.5, 0.2575], ["Ag", "1a", 0, 0, 0], ["Ag", "2g", 0, 0.5, 0.6235], ["Ga", "1c", 0.5, 0.5, 0.5], ["Ga", "1d", 0, 0, 0.5], ["Ga", "2g", 0, 0.5, 0.8579], ["Sn", "1b", 0.5, 0.5, 0]], "relaxed_in": "r²SCAN", "starting_structure": "a calculated one from the Alexandria database"}, "ground_state": {"method": "r²SCAN", "program": "our DFT code", "energy_above_hull_meV_per_atom": 70, "magnetic_order": "none"}, "notes_on_the_results": {"notes": ["Within 1.5 eV of the Fermi level the density of states, per eV and atom and averaged over about 0.1 eV, is highest (0.61) at −0.40 eV. It stays above half of that from −2.63 to +1.08 eV, which reaches beyond those 1.5 eV. Within 1.5 eV of the Fermi level it is lowest (0.18) at +1.30 eV."]}, "run_times": {"this_property": ["Our DFT code, r²SCAN single point with density of states, 2 runs (10 atoms, 192 k-points, 1,176-point k-mesh for the density of states): 39 s each on 16 vCPUs (AMD EPYC).", "Of these, the runs added for the analysis of the shells (methods run: r²SCAN) used 10 vCPU-minutes.", "Of these, the runs added for the analysis of the Fermi level (methods run: r²SCAN) used 10 vCPU-minutes.", "A calculation may also rest on runs that weren't added for it."]}}